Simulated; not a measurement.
{"title": "Infrared bands before and after a step. SiH₂Cl₂(g) → SiHCl₂* + H*, at the two atoms of one dimer (bare Si and bare C) on Si(001)-2×1", "sort": "dissociative adsorption", "process": "epitaxy on Si from the vapour, or its doping, pretreatment or contamination", "equation": "SiH₂Cl₂(g) → SiHCl₂* + H*", "surface": "Si(001)-2×1: rows of dimers, eight to a cell. It is clean. The site is the two atoms of one dimer (Si and C), which are bare. In the equation, * marks a group on the surface.", "molecules": ["dichlorosilane"], "series": [{"series": "dissociative adsorption, as the site's atoms change (reaction: SiH₂Cl₂(g) → SiHCl₂* + H*; crystal: Si; face: (001)-2×1; cover of the other sites: none; site: the two atoms of one dimer)", "what_changes": "the site's atoms", "here": "at the two atoms of one dimer (bare Si and bare C)"}, {"series": "dissociative adsorption, as the reaction changes (crystal: Si; face: (001)-2×1; cover of the other sites: none; at the two atoms of one dimer (bare Si and bare C))", "what_changes": "the reaction", "here": "SiH₂Cl₂(g) → SiHCl₂* + H*"}], "method": {"structures": "The slab has 7 atomic layers, and was built at the bulk's r²SCAN+rVV10 lattice constants. Its lowest two layers are held, as is the underside's ending of H. The top's reconstruction and cover were chosen, and weren't tested against others. A learned potential (or in a few steps a rule) proposed the step's product, and r²SCAN+rVV10 in our DFT code relaxed it and the surface before the step. Lower forms may exist. The periodic cell is 15.37 by 15.37 Å at 90°, with about 10 Å of vacuum along z. For this record each method relaxed all but the 64 held atoms again, in that same cell, by our quasi-Newton optimiser on VASP's forces, to 0.015 eV/Å unless a doubt says otherwise.", "dft": "Plane-wave PAW DFT in VASP 6.6.1, with a cutoff of 520 eV, the single k-point (0.25, 0.25), Gaussian smearing of 0.02 eV, a dipole correction, and no spin unless a note says so. A value is r²SCAN+rVV10's unless it names another method.", "vibrations": "Each method's force constants are from central differences of its forces, at ±0.03 Å, or ±0.015 Å for an H on C, N, O, F or another H. Only the atoms whose positions are listed move: the added and the reacting groups, some other groups whose bond to H the step stretches, shortens or turns, and some of the atoms that hold them. The others are held in place, and atoms that a translation of the slab relates share their constants.", "bands": "A band gathers nearby modes with one assignment, and gives their summed intensity and their mean wavenumber, weighted by the intensities of r²SCAN+rVV10's modes. Another method's modes, and those with every moving H replaced by D, are matched by overlap, and left out where that is poor. Modes under 300 cm⁻¹ aren't given, nor the slab's own, nor most that are dark because like groups move out of phase. A band's coupling is the kinetic energy that the held neighbours would have as free masses, as a share of its own. It's stated from 4%, where the band is less sure, and the band is left out from 8%, or from 30% for a ligand's own motion. Some that are given still lie among the slab's own phonons, and would mix with them.", "assignments": "Our code makes the assignments, by each bond's share of the potential energy and the bends' kinetic energies. Shares are rough for bends, and for bonds in a ring or a bridge, so a name with a share under half is unsure too. “On” lists a group's bonded neighbours, and a dash says nothing of a bond's order. Symmetric and antisymmetric compare a bridge's bonds to like atoms, and otherwise the like bonds of the atom that is named first. A skeletal bend changes the directions of the named atom's bonds to heavy atoms. Its share is scaled down above 1100 cm⁻¹, where such motion is mostly recoil. A force constant is the Cartesian one between the bond's two atoms, along the bond, and not a valence one.", "intensities": "An intensity is the usual double-harmonic one, per mole of cells, for only the named directions of the field. The normal one is from the slope of the whole cell's dipole, so it includes the slab's screening, and is that for a field in the vacuum. That slope is found from the forces in fields of ±0.1 V/Å. The in-plane one sums both directions, from PBEsol's Born charges by perturbation theory, with no dipole correction. These are rough on so few k-points, and what their sum misses zero by is taken off the slab's own heavy atoms. ", "anharmonicity": "“With anharmonicity” is an estimate for stretches of H, which takes each bond as a Morse oscillator whose exponent is from DFT's forces at ±0.06 Å, with one exponent for all of a carbon's H. It's rough for hydrogen-bonded groups."}, "known_errors": ["Against 31 measured bands of groups on semiconductors, r²SCAN+rVV10's wavenumbers (with anharmonicity for stretches of H, and otherwise harmonic) are a median 0.6% off, or 12 cm⁻¹, with 12 too high. 30 are within 6%, and the worst is 7% off. Of 23 differences of 20 cm⁻¹ or more between like bands, 23 have the right sign, and their median error is 30%. That passed our marks, which were a median of 2.5%, nine in ten within 6%, four signs in five, and differences to 50%.", "Intensities weren't checked on surfaces. In 21 measured bands of 8 small gases, r²SCAN+rVV10's are a median 18% off, and lie between 0.7 and 1.6 times the measured ones, which are themselves unsure by 10 to 20%.", "On 10 structures, letting one more shell of atoms move moved the bands above 1200 cm⁻¹ by a median of under 0.1% (at most 0.9%), and moved or split the lower ones by a median 0.7% (at most 7.4%). The former's intensities of over 10 km/mol changed by a median of under 1% (at most 87%).", "On 10 structures, a cutoff of 800 eV with finer grids (or on a metal a finer k-mesh and semicore shells) moved the bands above 1200 cm⁻¹ by a median 0.4% (at most 0.9%), and moved or split the lower ones by a median 0.2% (at most 2.1%). The former's intensities of over 10 km/mol changed by a median 3% (at most 25%).", "Wavenumbers are unscaled, and are for this one structure at rest, with its periodic images moving in phase. Overtones, Fermi resonances, line widths, temperature, other conformers and sites, and coupling to groups that are held are all left out."], "after_the_step": {"moving_atoms": "Si₂CH₂Cl₂", "modes_given": "11 of 21", "bands": [{"assignment": "Si–H stretch of SiH on C and two Cl", "at": "Si145", "modes": 1, "harmonic_per_cm": {"r²SCAN+rVV10": 2216, "rev-vdW-DF2": 2141, "PBEsol": 2146}, "with_anharmonicity_per_cm": 2136, "harmonic_with_D_per_cm": 1594, "normal_intensity_km_per_mol": {"r²SCAN+rVV10": 0.7, "rev-vdW-DF2": 0.4, "PBEsol": 0.2}, "in_plane_intensity_km_per_mol": {"PBEsol": 170}, "bond_Å": {"r²SCAN+rVV10": 1.48, "rev-vdW-DF2": 1.493, "PBEsol": 1.495}, "force_constant_eV_per_Å2": 16.8}, {"assignment": "Si–H stretch of SiH on C and two Si", "at": "Si11", "modes": 1, "harmonic_per_cm": {"r²SCAN+rVV10": 2168, "rev-vdW-DF2": 2090, "PBEsol": 2098}, "with_anharmonicity_per_cm": 2088, "harmonic_with_D_per_cm": 1560, "normal_intensity_km_per_mol": {"r²SCAN+rVV10": 11, "rev-vdW-DF2": 11, "PBEsol": 8.7}, "in_plane_intensity_km_per_mol": {"PBEsol": 0.0}, "bond_Å": {"r²SCAN+rVV10": 1.49, "rev-vdW-DF2": 1.504, "PBEsol": 1.506}, "force_constant_eV_per_Å2": 16.2}, {"assignment": "C–Si stretch of SiH on C and two Cl", "at": "Si145", "share_percent": 49, "mixed_with": "skeletal bend at C on four Si (16%)", "modes": 1, "harmonic_per_cm": {"r²SCAN+rVV10": 820, "rev-vdW-DF2": 795, "PBEsol": 800}, "harmonic_with_D_per_cm": 808, "normal_intensity_km_per_mol": {"r²SCAN+rVV10": 53, "rev-vdW-DF2": 13, "PBEsol": 26}, "in_plane_intensity_km_per_mol": {"PBEsol": 290}, "bond_Å": {"r²SCAN+rVV10": 1.854, "rev-vdW-DF2": 1.861, "PBEsol": 1.858}, "force_constant_eV_per_Å2": 13.5}, {"assignment": "bend of SiH on C and two Cl", "at": "Si145", "share_percent": 79, "modes": 2, "harmonic_per_cm": {"r²SCAN+rVV10": 799, "rev-vdW-DF2": 763, "PBEsol": 752}, "range_per_cm": [793, 826], "by_field_per_cm": {"normal": 826, "in_plane": 798}, "normal_intensity_km_per_mol": {"r²SCAN+rVV10": 16, "rev-vdW-DF2": 47, "PBEsol": 34}, "in_plane_intensity_km_per_mol": {"PBEsol": 250}}, {"assignment": "bend of SiH on C and two Si", "at": "Si11", "share_percent": 50, "mixed_with": "C–Si stretch of SiH on C and two Cl (17%); skeletal bend at C on four Si (17%)", "modes": 1, "harmonic_per_cm": {"r²SCAN+rVV10": 741, "rev-vdW-DF2": 714, "PBEsol": 708}, "normal_intensity_km_per_mol": {"r²SCAN+rVV10": 5.0, "rev-vdW-DF2": 3.9, "PBEsol": 3.8}, "in_plane_intensity_km_per_mol": {"PBEsol": 0.1}}, {"assignment": "antisymmetric Si–C stretch of C on four Si", "at": "C12", "share_percent": 56, "mixed_with": "bend of SiH on C and two Si (24%); skeletal bend at C on four Si (17%)", "coupling_percent": 6, "modes": 1, "harmonic_per_cm": {"r²SCAN+rVV10": 633, "rev-vdW-DF2": 611, "PBEsol": 618}, "normal_intensity_km_per_mol": {"r²SCAN+rVV10": 0.0, "rev-vdW-DF2": 0.0, "PBEsol": 0.0}, "in_plane_intensity_km_per_mol": {"PBEsol": 1000}, "bond_Å": {"r²SCAN+rVV10": 1.968, "rev-vdW-DF2": 1.972, "PBEsol": 1.959}, "force_constant_eV_per_Å2": 6.9}, {"assignment": "bend of SiH on C and two Si", "at": "Si11", "share_percent": 38, "mixed_with": "antisymmetric Si–C stretch of C on four Si (38%); skeletal bend at C on four Si (23%)", "coupling_percent": 5, "modes": 1, "harmonic_per_cm": {"r²SCAN+rVV10": 601, "rev-vdW-DF2": 580, "PBEsol": 569}, "normal_intensity_km_per_mol": {"r²SCAN+rVV10": 0.0, "rev-vdW-DF2": 0.0, "PBEsol": 0.0}, "in_plane_intensity_km_per_mol": {"PBEsol": 73}}, {"assignment": "antisymmetric Si–C stretch of C on four Si", "modes": 1, "harmonic_per_cm": {"r²SCAN+rVV10": 580, "rev-vdW-DF2": 562, "PBEsol": 576}, "normal_intensity_km_per_mol": {"r²SCAN+rVV10": 0.4, "rev-vdW-DF2": 0.3, "PBEsol": 0.0}, "in_plane_intensity_km_per_mol": {"PBEsol": 460}}, {"assignment": "antisymmetric Si–Cl stretch of Cl on Si", "at": "Cl146 Cl147", "modes": 1, "harmonic_per_cm": {"r²SCAN+rVV10": 557, "rev-vdW-DF2": 533, "PBEsol": 548}, "normal_intensity_km_per_mol": {"r²SCAN+rVV10": 0.0, "rev-vdW-DF2": 0.0, "PBEsol": 0.0}, "in_plane_intensity_km_per_mol": {"PBEsol": 120}, "bond_Å": {"r²SCAN+rVV10": 2.052, "rev-vdW-DF2": 2.071, "PBEsol": 2.059}, "force_constant_eV_per_Å2": 13.9}, {"assignment": "symmetric Si–Cl stretch of Cl on Si", "at": "Cl146 Cl147", "modes": 1, "harmonic_per_cm": {"r²SCAN+rVV10": 506, "rev-vdW-DF2": 482, "PBEsol": 494}, "harmonic_with_D_per_cm": 496, "normal_intensity_km_per_mol": {"r²SCAN+rVV10": 16, "rev-vdW-DF2": 14, "PBEsol": 14}, "in_plane_intensity_km_per_mol": {"PBEsol": 0.3}, "bond_Å": {"r²SCAN+rVV10": 2.052, "rev-vdW-DF2": 2.071, "PBEsol": 2.059}, "force_constant_eV_per_Å2": 13.9}], "agreement": "rev-vdW-DF2's wavenumbers lie a mean 3.7% below r²SCAN+rVV10's, and it agrees on the order of 21 of 21 pairs of bands 20 to 200 cm⁻¹ apart. PBEsol's wavenumbers lie a mean 3.2% below r²SCAN+rVV10's, and it agrees on the order of 20 of 21 pairs of bands 20 to 200 cm⁻¹ apart.", "positions_Å": "Si11 8.79 7.69 13.58; C12 10.78 7.69 13.35; Si145 11.66 7.69 14.99; Cl146 11.20 9.34 16.11; Cl147 11.20 6.04 16.12; H148 8.56 7.69 15.05; H149 13.12 7.69 14.79"}, "difference_spectrum": {"about": "r²SCAN+rVV10's harmonic spectrum of the moving groups alone, after the step less before, for a field along the normal, with Gaussian lines 20 cm⁻¹ wide at half height. These are its largest peaks above 950 cm⁻¹ that come from the bands given, each as the km/mol of one line of the same height. A band that only shifts makes a loss beside a gain, though one of the two can be too low or too weak to be listed. Gases aren't included. Nor are any groups that were held, whose intensities can change by as much or more, as an adsorbate screens or turns them.", "peaks": [{"per_cm": 2168, "gain": 11, "mostly": "Si–H stretch of SiH on C and two Si"}]}, "notes": ["No bands were calculated before the step, where the reacting site has only bare atoms."], "run_times": ["r²SCAN+rVV10 relaxation in VASP, after a rough warm-up in PBEsol (149 atoms): 764 s on 32 vCPUs (AMD EPYC).", "r²SCAN+rVV10 force constants and dipole derivatives by finite differences in VASP, after a rough warm-up in PBEsol, 2 runs (149 atoms): 6,484 to 8,498 s each on 32 vCPUs (AMD EPYC).", "r²SCAN+rVV10 forces in two fields along the normal in VASP, after a rough warm-up in PBEsol (149 atoms): 1,146 s on 32 vCPUs (AMD EPYC).", "rev-vdW-DF2 relaxation in VASP, after a rough warm-up in PBEsol (149 atoms): 1,167 s on 16 vCPUs (AMD EPYC).", "rev-vdW-DF2 force constants and dipole derivatives by finite differences in VASP, after a rough warm-up in PBEsol (149 atoms): 13,963 s on 16 vCPUs (AMD EPYC).", "rev-vdW-DF2 forces in two fields along the normal in VASP, after a rough warm-up in PBEsol (149 atoms): 1,599 s on 16 vCPUs (AMD EPYC).", "PBEsol relaxation in VASP, after a rough warm-up in PBEsol (149 atoms): 885 s on 16 vCPUs (AMD EPYC).", "PBEsol force constants and dipole derivatives by finite differences in VASP, after a rough warm-up in PBEsol (149 atoms): 6,560 s on 16 vCPUs (AMD EPYC).", "PBEsol Born charges by perturbation theory in VASP, after a rough warm-up in PBEsol (149 atoms): 2,773 s on 16 vCPUs (AMD EPYC).", "PBEsol forces in two fields along the normal in VASP, after a rough warm-up in PBEsol (149 atoms): 713 s on 16 vCPUs (AMD EPYC)."]}